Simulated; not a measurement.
{"formula": "Ir3CuGa4", "space_group": "I4/mmm", "property": "optical response and colour of a metal", "method": {"name": "r²SCAN", "program": "dft", "known_error": "In our tests on 21 metals, its reflectance near 633 nm missed the measured one by 4 percentage points in the median, but by 19 to 28 in copper, TiN and AuAl₂, and in an earlier test by 38 in VN."}, "notes": ["The spectrum is that of independent particles, without local fields or spin–orbit coupling. The free electrons' damping isn't calculated, but taken as 0.1 eV. The transitions between bands are smeared by 0.1 eV, and their lifetimes, which would smooth peaks and dips, are left out.", "A reflectance is a flat surface's at normal incidence, and the colour is that of its mirror reflection in daylight. They and ε are means over polarisations. The film is free-standing and has that mean ε, and the sunlight is AM1.5G. The sphere is far smaller than the wavelength, and a value for a range is a mean over photon energy.", "The lowest plasmon is taken as the first energy at which ε₁ rises through zero with an ε₂ under 2, or under 5 if that zero is sharp. The strongest peak of energy loss can lie far higher. Over 8 eV ε₁ often grazes zero, so the plasmon can be many eV wide, and another zero could have counted. Its energy hasn't been tested against measurement."], "values": {"unscreened_plasma_energy_of_free_electrons_eV": 4.09, "least_unscreened_plasma_energy_over_polarisations_eV": 3.18, "polarisation_of_plasmon_and_onset": "across c", "lowest_plasmon_eV": 19.55, "interband_onset_eV": null, "reflectance_percent": {"450 nm": 47, "550 nm": 52, "633 nm": 60, "650 nm": 60}, "permittivity_at_633_nm": {"ε1": -5.8, "ε2": 23}, "interband_ε2": {"0.5 eV": 32, "0.75 eV": 38, "1 eV": 29, "1.25 eV": 28, "1.5 eV": 35, "2 eV": 22, "3 eV": 14, "5 eV": 7.7}, "plasmonic_quality_−ε1/ε2_at_633_nm": 0.25, "colour_CIELAB": {"L*": 78, "a*": 4, "b*": 6, "C*": 7}, "sunlight_absorbed_by_an_opaque_piece_percent": 43, "daylight_through_a_10_nm_film_percent": 25, "width_of_hyperbolic_range_eV": 0.0, "absorption_of_a_small_sphere_in_water_um2_per_um3": {"400 to 700 nm": 14, "700 to 1350 nm": 4.5}, "mean_interband_ε2_from_800_to_2500_nm": 32}, "structure": {"cell": {"a": 4.064, "c": 13.402}, "sites": [["Ir", "2a", 0, 0, 0], ["Ir", "4e", 0, 0, 0.2408], ["Cu", "2b", 0, 0, 0.5], ["Ga", "8g", 0, 0.5, 0.126]], "relaxed_in": "r²SCAN", "starting_structure": "a calculated one from the Alexandria database"}, "ground_state": {"method": "r²SCAN", "program": "dft", "energy_above_hull_meV_per_atom": 91, "magnetic_order": "none"}, "notes_on_the_results": {"notes": ["The free electrons' plasma energy is 4.09 eV (4.5 across c and 3.2 along c). The plasmon is given for light polarised across c, where the crystal conducts best. That polarisation's ε₁ first rises through zero at 1.16 eV, but with an ε₂ of 21 that is too damped to count as a plasmon. The lowest zero that is sharp, or has little loss, is the plasmon at 19.55 eV.", "Up to 8 eV, the mean ε₂ of the transitions between bands has local peaks of 38 at 1.6 eV and 14 at 6.9 eV. For light polarised across c, the ε₂ of the transitions between bands is already over 1 at 0.3 eV, the lowest energy that is looked at, so no onset is given. A clear window, in which it stays under 1 just above the plasmon, is looked for only where the plasmon lies under 5 eV.", "At 633 nm, by axis, ε is 0.05 + 20i across c and −17 + 30i along c. Depending on the polarisation, it reflects 54% across c and 72% along c, a contrast of 18 points.", "Between 0.5 and 5 eV, a small sphere of it in water absorbs with its most prominent peak at 4.56 eV, where its cross-section for each volume is 46 μm² per μm³ and ε is −0.22 + 7.2i for the polarisation that absorbs most. The sphere's plasmon needs ε₁ near −3.5 and a small ε₂.", "From 2.08 eV to 4.57 eV, ε₁ is negative for one polarisation and positive for another, and that is the widest of several such stretches. But to count as hyperbolic it has to be larger in size than ε₂ in both, and no such range is 0.05 eV wide. Within that stretch it comes nearest at 2.84 eV, where ε is 3.9 + 14i across c and −4.8 + 17i along c."]}, "run_times": {"this_property": ["r²SCAN single point with independent-particle optics (8 atoms, 512 k-points, 112 bands, k·p interpolation between the k-points): 77 s on 4 vCPUs (AMD EPYC)."]}}